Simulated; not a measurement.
{"formula": "Cu2CdSiSeS3", "space_group": "Cm", "property": "point defect", "of": {"defect": "Li on Cd's site"}, "method": {"name": "HSE06 supercell at one k-point, with the atoms held where r²SCAN left them after a search in PBEsol, and corrected for its size", "program": "VASP 6.6.1, with our DFT code for the band gap and the permittivities, and pydefect 0.10.1 for the correction"}, "notes": ["Charges from +1 to −1 were calculated, in a supercell of 48 atoms whose images lie 10.1 Å apart. There, at one mean-value k-point, away from Γ, VASP relaxed seven defect structures with PBEsol, and then, with r²SCAN, the best at each charge that the defect held. A relaxation stops, often at its first step in the second functional, once it is predicted to gain under 4 meV more in the first or 8 meV in the second, and that gain is counted. One that runs out of steps may have up to 50 meV left. The size correction (after Kumagai and Oba) uses a static permittivity of 9.2 to 10.3 by axis.", "Only the nearest neighbours are listed, so longer bonds may be left out.", "A shallow level's depth isn't the hybrid's own, since the model takes its mass and permittivity from the study in r²SCAN.", "The remaining notes are on the crystal's structure and ground state.", "r²SCAN puts Cu's and Ag's filled d levels too high, so such a compound's gap is typically 0.6 to 1.1 eV too narrow, and can close."], "caution": "Some of these results are doubtful; see the notes after them.", "values": {"host_band_gap_eV": 2.09, "stable_charges": [0, -1], "transition_levels": [{"charges": "0/-1", "above_valence_band_eV": 0.12, "below_conduction_band_eV": 1.97, "kind": "shallow acceptor"}]}, "structure": {"cell": {"a": 7.823, "b": 7.805, "c": 6.473, "beta": 126.49}, "sites": [["Cu", "4b", 0, 0.2357, 0], ["Cd", "2a", 0.4908, 0, 0.4784], ["Si", "2a", 0.9813, 0, 0.4806], ["Se", "2a", 0.3443, 0, 0.7537], ["S", "2a", 0.8945, 0, 0.7394], ["S", "4b", 0.3595, 0.2823, 0.2265]], "relaxed_in": "r²SCAN", "starting_structure": "a calculated one from the Open Quantum Materials Database"}, "ground_state": {"method": "r²SCAN", "program": "our DFT code", "energy_above_hull_meV_per_atom": 14, "magnetic_order": "none"}, "notes_on_the_results": {"notes": ["VASP then ran HSE06 on two of the defect's structures and on the perfect cell, with the atoms held. Those are the states that were stable in r²SCAN or might become so, and the hybrid hasn't tested any other charge. The valence-band top is the perfect cell's highest level, moved by r²SCAN's step from its k-point to the true top, and the gap of 2.1 eV is HSE06's by our DFT code.", "As the Fermi level rises through the gap, the defect's charge goes from 0 to −1. (0/−1) is shallow: no deeper state of its hole was found, and a hydrogen-like model with a calculated band mass of 0.87 free-electron masses binds it by roughly 0.12 eV. No positive state was found to be stable in the gap.", "Counting from the valence-band top, the study from r²SCAN's energies, in the same gap, has (0/−1) shallow, about 0.12 eV from the valence-band top by a hydrogen-like model.", "At a charge of −1, it has 3 S at 2.48 Å and 1 Se at 2.57 Å, where Cd had 3 S at 2.56 Å and 1 Se at 2.63 Å.", "In HSE06 some of the charge is in a band at a charge of 0, so that state is left out.", "These further numbers aren't settled. A state at a charge of 0 isn't counted, since some of the charge is in a band. If it is counted, then by HSE06's own states, at 0 and −1, (0/−1) lies 0.22 eV above the valence-band top. The energy of so spread a hole depends on the cell. At its one k-point, the perfect crystal's highest filled level lies 0.14 eV below the valence-band top, and the hole gains up to 0.14 eV by exchange with itself."], "on_the_method": {"known_error": "Only two deep acceptors' levels were checked, which were 0.06 and 0.13 eV deeper than measured."}}, "run_times": {"this_property": ["Our DFT code, r²SCAN single point (8 atoms, 60 k-points): 7 s on 4 vCPUs (AMD EPYC 9R45).", "Our DFT code, HSE06 single point with band energies (8 atoms, 100 k-points, bands at 3 k-points): 95 s on 16 vCPUs (AMD EPYC).", "Our DFT code, r²SCAN single point with band energies (8 atoms, 128 k-points, bands at 4 k-points): 14 s on 4 vCPUs (AMD EPYC).", "Our DFT code, r²SCAN DFPT Γ-point phonons, permittivity and Born charges with their ground state (8 atoms, 128 k-points, further k-points of its own for the field's response): 3.9 min on 16 vCPUs (Intel Xeon).", "pydefect, finite-size charge corrections, 7 runs: 2 to 3 s each on 4 vCPUs, summing to 17 s.", "Its runs, timed or not, include those on the perfect crystal, and the semilocal search for the defect's structures."]}}